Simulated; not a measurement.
{"formula": "Mn2N", "space_group": "C2/m", "property": "magnetocrystalline anisotropy and orbital moments", "method": {"name": "r²SCAN with spin–orbit coupling, in the projected form, by second variation, summed by tetrahedra", "program": "dft", "known_error": "On 20 ferromagnetic metals in our tests, given their measured structures and orders, it had the measured easy direction for 16 and the anisotropy constant within a factor of two for 10, but another order can reverse its sign. r²SCAN has no unique form for spins that can tilt. On 60 random magnets with small cells, in the DFT code but with smearing, older PAW data and coarser k-meshes, the spin–orbit part in its multicollinear form, which we trust less, differed from the projected form's by a median of 21%, and had the other sign for 6. In the projected form, second variation came within 10% of self-consistent runs for 56 of the 58 of those that had both."}, "notes": ["The remaining notes are on the crystal's structure and ground state.", "r²SCAN can give a metal moments that are too large, or that the real one lacks, and can choose the wrong order.", "r²SCAN's large moments on Mn made several metals' volumes over 5% too large in our tests."], "caution": "Some of these results are doubtful; see the notes after them.", "structure": {"cell": {"a": 4.834, "b": 3.03, "c": 4.527, "beta": 92.1}, "sites": [["Mn", "4i", 0.3201, 0, 0.743], ["N", "2a", 0, 0, 0]], "relaxed_in": "r²SCAN", "starting_structure": "a calculated one from the Materials Project"}, "values": {"anisotropy_constant_MJ_per_m3": 0.41, "anisotropy_energy_meV_per_magnetic_atom": 0.042, "easy_axis": "b", "hard_axis": "[1 0 0.46]", "direction_is_clear_of_the_k_point_error": true, "orbital_moments_μB": {"spins along b": {"Mn": 0.0}, "spins along [−0.38 0 1]": {"Mn": 0.003}}}, "ground_state": {"method": "r²SCAN", "program": "dft", "energy_above_hull_meV_per_atom": 4, "magnetic_order": "antiferromagnetic"}, "notes_on_the_results": {"notes": ["In the calculated order, spins are opposed in all of the Mn–Mn pairs at 2.74 Å and in 5/6 at 2.85 Å. The real crystal's pattern can be another.", "Spin–orbit coupling is added to the collinear state by second variation. In r²SCAN the spin moments within atomic spheres are Mn ±3.15 μB.", "The easiest direction is b. Spins along [−0.38 0 1] cost 0.042 meV per magnetic atom more, and along [1 0 0.46], the hardest, 0.138. The barrier between the first two is K = 0.41 MJ/m³.", "In meV per magnetic atom, the energy along [−0.38 0 1] less that along b is made of +0.052 from spin–orbit coupling in second variation with smearing, +0.000 from removing the smearing and −0.010 from the dipolar fields between the atoms (without a sample's shape). Half the change in each element's spin–orbit energy is Mn +0.054, N −0.001. That splits what two elements cause together equally between them, and would add up to the first part if second order were exact.", "Orbital moments are means over a site's atoms, projected on orthogonalised (Löwdin) atomic orbitals, in second variation, and positive where parallel to the atom's spin.", "The dipolar part is summed over the spin density of the run without spin–orbit coupling. It leaves out each atom's field on itself, taking an atom to be all the points that lie nearest to it.", "In its projected form, r²SCAN sees the spin density only along the direction that is being tested, so a tilt of the spins away from that direction has no exchange field.", "The finest k-mesh has 4,608 points. The directions' energies are summed on it by tetrahedra, which have no smearing but converge more slowly with the k-mesh. The density, the spin and orbital moments and the elements' shares have a Gaussian smearing of 0.1 eV. The PAW data and the cutoff, of 561 eV, are the defaults of the DFT code.", "The anisotropy is for 0 K, and includes the dipolar energy. We haven't tested the orbital moments against measurements. The anisotropy belongs to the distorted crystal, and can be quite different in space group P-3m1, with which the relaxation began.", "The remaining notes are on the crystal's structure and ground state.", "The crystal's relaxation began in space group P-3m1 with 3 atoms in the primitive cell, and didn't keep that symmetry."]}, "run_times": {"this_property": ["r²SCAN single point (6 atoms, 576 k-points, spin-polarised): 14 s on 4 vCPUs (Intel Xeon).", "NumPy and SciPy, dipolar sum over the spin density: 2 s on 4 vCPUs (Intel Xeon).", "r²SCAN single point with force-theorem magnetic anisotropy, continued from the converged state (6 atoms, 576 k-points, 4,608-point k-mesh for the non-self-consistent bands, spin-polarised): 2.8 min on 4 vCPUs (Intel Xeon).", "Together these used 12 vCPU-minutes."]}}